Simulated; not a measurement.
{"material": "amorphous Ge₂₈Sn₆Te₄₅Se₂₁", "nominal_atomic_percent": {"Ge": 28.0, "Se": 21.0, "Sn": 6.0, "Te": 45.0}, "how_its_cells_were_made": "A learned potential (a NEP) cooled 6 melts of about 100 atoms (starting temperature 1200 K) at 0.7 K/ps, under 0.3 GPa, and another, PET-MAD, annealed them. VASP, in r²SCAN+rVV10 without spin, then relaxed each glass's atoms and volume at 0 K. The melts were cooled under a load, which was chosen to bring six trial glasses near their measured densities. So fast a quench leaves more disorder than a real glass has, and the composition may really crystallise or unmix.", "cell": "Number 3 of 6. One cell's values scatter about the glass's.", "atoms_in_the_cell": {"Ge": 28, "Se": 21, "Sn": 6, "Te": 45}, "structure": {"method": "A learned potential's quench, last relaxed in r²SCAN+rVV10 by our DFT code.", "cubic_cell_side_angstrom": 14.738, "positions_angstrom": {"Ge": [[5.47, 4.72, 6.42], [8.25, 12.33, 13.81], [14.54, 8.16, 2.68], [4.42, 13.12, 3.83], [14.21, 2.55, 7.33], [13.54, 11.46, 5.08], [0.81, 2.64, 0.56], [14.66, 14.64, 13.8], [11.82, 10.5, 12.74], [2.54, 8.22, 9.65], [7.4, 3.95, 9.67], [0.07, 12.33, 12.47], [7.81, 13.41, 2.67], [5.2, 7.94, 13.31], [4.91, 8.95, 3.67], [10.24, 13.0, 6.11], [2.69, 6.69, 6.76], [8.88, 4.06, 6.13], [13.97, 14.53, 9.51], [6.1, 5.23, 11.44], [1.47, 14.66, 5.06], [13.66, 11.18, 1.53], [5.33, 12.8, 11.33], [6.8, 10.5, 6.02], [1.72, 10.73, 1.7], [7.78, 0.42, 11.6], [2.47, 5.26, 3.58], [3.63, 9.82, 12.59]], "Se": [[3.11, 4.3, 5.79], [12.7, 12.67, 3.26], [8.46, 1.72, 6.46], [1.4, 8.3, 1.01], [6.46, 7.64, 11.27], [5.81, 14.42, 1.94], [10.27, 13.3, 8.46], [7.16, 4.73, 13.49], [1.01, 1.45, 8.73], [7.14, 4.92, 4.69], [1.8, 8.26, 12.05], [9.25, 14.43, 13.36], [7.31, 13.33, 10.12], [0.88, 9.6, 8.51], [1.99, 1.39, 13.7], [3.81, 4.76, 11.31], [8.52, 11.56, 1.35], [5.87, 12.34, 13.61], [12.42, 9.01, 1.98], [1.31, 13.19, 10.45], [4.41, 10.76, 10.41]], "Sn": [[10.36, 10.69, 8.97], [0.27, 3.21, 11.62], [9.17, 6.15, 12.32], [2.36, 11.82, 8.32], [6.3, 2.21, 3.2], [3.08, 6.14, 13.51]], "Te": [[13.35, 10.65, 10.58], [5.92, 2.58, 7.93], [2.37, 11.76, 13.85], [11.88, 1.73, 8.09], [9.92, 0.22, 2.56], [9.44, 7.85, 14.72], [13.57, 1.18, 1.22], [3.75, 0.11, 11.13], [1.64, 5.59, 9.05], [8.79, 2.59, 1.69], [9.37, 5.73, 1.83], [1.96, 13.74, 2.7], [4.55, 10.61, 1.73], [10.9, 0.93, 5.52], [7.53, 10.07, 8.4], [0.05, 4.88, 14.24], [6.73, 8.7, 0.54], [12.74, 8.14, 13.47], [14.67, 2.09, 4.8], [11.2, 4.22, 4.95], [2.67, 2.81, 2.52], [7.52, 8.9, 4.12], [11.34, 10.25, 6.08], [4.19, 10.23, 5.88], [4.83, 3.46, 0.9], [14.67, 13.17, 6.72], [4.59, 6.5, 2.64], [5.7, 1.63, 12.45], [7.41, 13.03, 5.32], [13.08, 1.01, 11.91], [8.97, 5.52, 8.29], [9.21, 10.4, 12.25], [12.09, 12.41, 14.47], [11.23, 6.87, 4.28], [12.38, 4.64, 10.98], [10.94, 3.95, 13.35], [12.75, 7.73, 10.68], [3.84, 0.15, 5.98], [9.23, 2.28, 10.52], [0.73, 9.8, 4.54], [13.85, 5.14, 7.89], [12.64, 7.85, 6.65], [5.22, 6.87, 7.73], [14.56, 5.76, 3.7], [12.16, 5.04, 0.88]]}}, "density": {"method": "The volume that VASP's r²SCAN+rVV10 gave after the learned potential's quench.", "known_error": "It was about 4% under the measured density in 32 chalcogenide glasses and films.", "g_per_cm3": 5.26}, "thermal_conductivity": {"method": "Calculated by the harmonic theory of Allen and Feldman, in r²SCAN+rVV10 without spin, by our plane-wave PAW DFT code. That relaxed the cell's atoms again at its volume, to 0.003 eV/Å, and found its force constants by perturbation theory, at 300 eV and Γ. They were interpolated to 4×4×4 wavevectors. The long-ranged forces of the Born charges are left out in this cell, where the filled and empty levels at that k-point, which may be a defect's, lie within 0.5 eV, and the levels there are smeared by 0.05 eV. A mode's diffusivity sums its couplings to the others by the heat flux, and we gave that sum's delta function a Gaussian's standard deviation of 0.31 meV, which is four spacings of the lower half of the modes. The modes have Bose–Einstein statistics, and the structure is frozen at every temperature. Anharmonicity, the long free paths of sound waves, any electrons' heat and a film's interfaces are left out.", "known_error": "It usually reads low, and it failed its check on changes. For about 35 chalcogenide glasses and films at room temperature, it gave a median of about 0.75 of the measured value, and 0.6 to 1.15 for eight in ten. Most bulk selenides read about 0.7, as did Ge₂Sb₂Te₅, the best-measured film, while one laboratory's films and two Te-rich glasses mostly read high. It followed the changes among bulk Ge–Ga–Se glasses, but among like tellurides it did worse than assuming none. Other temperatures are unchecked, and many such glasses soften or crystallise below 600 K.", "at_300_k_w_per_m_k": 0.142, "along_x_y_and_z_at_300_k_w_per_m_k": [0.142, 0.153, 0.132], "by_temperature_w_per_m_k": {"100 K": 0.133, "150 K": 0.139, "200 K": 0.141, "250 K": 0.142, "300 K": 0.142, "400 K": 0.143, "500 K": 0.143, "600 K": 0.143}}, "run_times": ["r²SCAN+rVV10 relaxation, perturbation theory and Allen–Feldman sums in our DFT code (100 atoms): 1,292 s on 16 vCPUs (AMD EPYC)."]}